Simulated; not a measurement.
{"formula": "GeAsSe", "space_group": "C2/m", "property": "electric field gradients and quadrupole couplings", "method": {"name": "r²SCAN+rVV10", "program": "dft", "known_error": "In our tests on 74 crystals, 83 quadrupole couplings of various elements lay typically 10% from the measured ones, and within 25% four times in five, though small ones can be far off."}, "notes": ["The gradients are for atoms at rest. Vzz is the tensor's principal value of largest size. A coupling is the size of eQVzz/h, for the isotope's tabulated quadrupole moment Q (Stone, IAEA, INDC(NDS)-0833, 2021)."], "caution": "The crystal's structure or ground state is in some doubt; see the notes after the results.", "values": {"sites": {"Ge": {"Vzz_1e21_V_per_m2": 4.29, "asymmetry": 0.7, "isotope": "73Ge", "quadrupole_coupling_size_MHz": 20.3, "highest_NQR_line_MHz": 3.25}, "As": {"Vzz_1e21_V_per_m2": -11.7, "asymmetry": 0.46, "Vzz_axis": "at 55° to its shortest bond (to Ge)", "isotope": "75As", "quadrupole_coupling_size_MHz": 88.0, "highest_NQR_line_MHz": 45.5}, "Se": {"Vzz_1e21_V_per_m2": -42.1, "asymmetry": 0.36}}}, "structure": {"cell": {"a": 11.511, "b": 3.84, "c": 6.773, "beta": 93.78}, "sites": [["Ge", "4i", 0.0514, 0, 0.2916], ["As", "4i", 0.4003, 0, 0.9192], ["Se", "4i", 0.1454, 0, 0.6151]], "relaxed_in": "r²SCAN+rVV10", "starting_structure": "a calculated one from the Alexandria database"}, "ground_state": {"method": "r²SCAN+rVV10", "program": "dft", "energy_above_hull_meV_per_atom": 59, "magnetic_order": "none"}, "notes_on_the_results": {"notes": ["By Löwdin's projections, As's p orbital along the axis of Vzz holds 1.27 electrons, and the two across it 1.01 each on average. These counts move charge from anions to cations, so they compare only between sites with like neighbours, and to about 0.03 electron. In our tests such counts followed large changes of a gradient, but not always those of about 10%.", "The remaining notes are on the crystal's structure and ground state.", "The crystal lies 59 meV per atom above another structure of this formula, a measured one (COD 1524563) in space group Pnna.", "At its size, the gap in r²SCAN+rVV10 is typically 20 to 40% too narrow, by our tests, and can be under half the real one."]}, "run_times": {"this_property": ["r²SCAN+rVV10 single point with electric field gradients (6 atoms, 288 k-points): 15 s on 4 vCPUs (AMD EPYC).", "r²SCAN+rVV10 single point (6 atoms, 288 k-points): 19 s on 4 vCPUs (AMD EPYC).", "Together these used 2.3 vCPU-minutes."]}}